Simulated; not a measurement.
{"formula": "YPd2Ge2", "space_group": "I4/mmm", "property": "vacancy", "of": {"defect": "Pd vacancy", "charge": 0}, "method": {"name": "r²SCAN supercell, relaxed in a fixed cell", "program": "dft", "known_error": "In 25 pure metals the vacancy's energy was 0.3 eV from the measured one on average and up to 1.1 eV off; no alloy or metallic compound was checked, and of magnetic compounds only two oxides, whose O vacancies were 0.3 and 0.9 eV too high."}, "notes": ["It is in a supercell of 50 atoms that repeats every 9.5 Å.", "In the compound the chemical potential of Pd is at most its element's, and wherever it is lower, the vacancy costs less by as much."], "caution": "The crystal's structure or ground state is in some doubt; see the notes after the results.", "values": {"formation_energy_with_its_atom_put_in_its_element_eV": 1.26, "the_same_with_no_atom_moved_eV": 1.5, "element_as": "fcc Pd (space group Fm-3m, ferromagnetic in r²SCAN, unlike the real metal; the moments lower that metal by about 10 meV per Pd atom)", "change_of_net_moment_muB": 0.0}, "structure": {"cell": {"a": 4.233, "c": 10.152}, "sites": [["Y", "2a", 0, 0, 0], ["Pd", "4d", 0, 0.5, 0.25], ["Ge", "4e", 0, 0, 0.3806]], "relaxed_in": "r²SCAN", "starting_structure": "a calculated one from the Open Quantum Materials Database"}, "ground_state": {"method": "r²SCAN", "program": "dft", "energy_above_hull_meV_per_atom": 0, "magnetic_order": "none"}, "notes_on_the_results": {"notes": ["Relaxing moves the nearest atoms: 4 Ge by 0.19 Å inwards; 4 Pd by 0.02 Å outwards.", "A learned potential (PET-OMat) gave DFT its first guess, and found no other low minimum by pushing the atoms around this vacancy.", "The remaining notes are on the crystal's structure and ground state.", "Learned potentials relaxed some other structures of this formula and put them higher, and DFT didn't calculate them, so one may still be lower."]}, "run_times": {"this_property": ["The learned potential PET-OMat, relaxations of a supercell with a vacancy (49 atoms, 1 defect position): 22 s on 16 vCPUs (Intel Xeon).", "r²SCAN relaxation in a fixed cell, 2 runs (18 k-points): 54 s (49 atoms, 5 steps) and 59 s (50 atoms, 4 steps) on 16 vCPUs (AMD EPYC).", "r²SCAN single point, 5 runs: from 27 s (5 atoms, 1,750 k-points) to 4.1 min (49 atoms, 175 k-points) on 16 vCPUs (AMD EPYC), summing to 7.7 min.", "r²SCAN single point (5 atoms, 180 k-points): 13 s on 4 vCPUs (AMD EPYC).", "Together these used 2.7 vCPU-hours.", "Its runs, timed or not, include those on the perfect crystal, but not any shared ones behind its element's energy."]}}